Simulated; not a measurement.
{"formula": "GdCu5", "space_group": "F-43m", "property": "Bader charges", "method": {"name": "r²SCAN, with Bader's analysis of the density", "program": "our DFT code", "known_error": "In our tests on over 100 crystals, our DFT code's and VASP's mean charges of an element differed by 0.01 e in the median, and by about 0.3 e at most, in perchlorates, where our DFT code's match a calculation with all the electrons."}, "notes": ["Sites are numbered by element in the order of the structure's list, and are given only where an element's atoms differ by 0.05 e or more.", "A Bader charge is not an oxidation state: in a salt it's usually smaller, and in an alloy it also counts how the atoms share the space.", "Our own script averages the atoms' charges, and gives any maximum of the density on a bond between two like atoms of a non-metal or metalloid to those atoms.", "Electrons between the atoms, as in an electride, count as an atom's unless the density has a maximum there.", "The remaining notes are on the crystal's structure and ground state.", "r²SCAN can choose the wrong magnetic order in a metal."], "caution": "The crystal's structure or ground state is in some doubt; see the notes after the results.", "values": {"mean_charges_e": {"Gd": 1.47, "Cu": -0.29}, "charges_of_unlike_sites_e": {"Cu1": -0.24, "Cu2": -0.31}, "mean_basin_volumes_Å3": {"Gd": 15.9, "Cu": 14.0}}, "structure": {"cell": {"a": 7.003}, "sites": [["Gd", "4a", 0, 0, 0], ["Cu", "4c", 0.25, 0.25, 0.25], ["Cu", "16e", 0.6234, 0.6234, 0.6234]], "relaxed_in": "r²SCAN", "starting_structure": "a calculated one from the Open Quantum Materials Database"}, "ground_state": {"method": "r²SCAN", "program": "our DFT code", "energy_above_hull_meV_per_atom": 26, "magnetic_order": "antiferromagnetic"}, "notes_on_the_results": {"notes": ["The remaining notes are on the crystal's structure and ground state.", "The crystal lies 26 meV per atom above another structure of this formula, a measured one (COD 1524183) in space group P6/mmm."]}, "run_times": {"this_property": ["Our DFT code, r²SCAN single point with Bader charges (12 atoms, 512 k-points, spin-polarised): 1.9 min on 16 vCPUs (AMD EPYC)."]}}